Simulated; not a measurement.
{"series": "A free film of a compound in the phase cubic (Fm-3m) with (111) faces, 5 layers of cations thick, at its crystal's own lattice, with 2 × (O replaced by NH) on each face of the cell", "what_changes": "the compound", "about": "These values are gathered from the members' own records, and the series may have further members that aren't given here. A pair of members is compared in the methods that have both. The methods disagree on it if two put it in opposite orders, each by more than any stated margin, and it's otherwise too close to tell if one is within that margin. Signs are counted likewise. A percentage is null where the mean size is within the margin. Agreement between methods doesn't show that they're right.", "quantities": [{"quantity": "the film's energy over the compound's usual crystal, against free NH3 and H2O at 0 K, in meV per cation", "methods_and_checks": ["Single points, in VASP unless another code is named, on r²SCAN+rVV10 structures that the learned potential PET-MAD searched, at 0 K with static nuclei. One-shot HSE06 is HSE06's energy and levels on r²SCAN+rVV10's orbitals, without self-consistency. It hasn't been checked against measurements. A search with twice the effort, from another seed, found a lower form, by over 0.02 J/m², in 3 of 34 films with an ending or moved ions that keep their phase. The largest gain was 0.09 J/m², or 8% of their mean surface energy. The records give the forms so found, but a film with no such start may have missed as much."], "members": [{"member": "HfO2", "note": "It has left its phase, as it was cut, and its middle fits the tetragonal (P4₂/nmc) crystal.", "r²SCAN+rVV10": 734.3, "r²SCAN": 695.8, "PBEsol": 642.2, "LDA": 681.6, "one-shot HSE06": 653.4}, {"member": "ZrO2", "note": "It has left its phase, as it was cut, and its middle fits the tetragonal (P4₂/nmc) crystal.", "r²SCAN+rVV10": 662.3, "r²SCAN": 627.2, "PBEsol": 590.8, "LDA": 621.9, "one-shot HSE06": 600.7}], "agreement": {"margin": 3.0, "all methods": {"on_each_member's_sign": {"agree": 2, "disagree": 0}, "on_each_pair's_order": {"agree": 1, "disagree": 0}}, "r²SCAN against r²SCAN+rVV10": {"on_each_member's_sign": {"agree": 2, "disagree": 0}, "on_each_pair's_order": {"agree": 1, "disagree": 0}, "mean_difference": -36.8, "mean_absolute_difference_as_percent_of_the_mean_size": 5.3, "mean_absolute_difference_in_changes_between_members_as_percent_of_their_mean_size": 4.7}, "PBEsol against r²SCAN+rVV10": {"on_each_member's_sign": {"agree": 2, "disagree": 0}, "on_each_pair's_order": {"agree": 1, "disagree": 0}, "mean_difference": -81.8, "mean_absolute_difference_as_percent_of_the_mean_size": 11.7, "mean_absolute_difference_in_changes_between_members_as_percent_of_their_mean_size": 28.6}, "LDA against r²SCAN+rVV10": {"on_each_member's_sign": {"agree": 2, "disagree": 0}, "on_each_pair's_order": {"agree": 1, "disagree": 0}, "mean_difference": -46.5, "mean_absolute_difference_as_percent_of_the_mean_size": 6.7, "mean_absolute_difference_in_changes_between_members_as_percent_of_their_mean_size": 17.1}, "one-shot HSE06 against r²SCAN+rVV10": {"on_each_member's_sign": {"agree": 2, "disagree": 0}, "on_each_pair's_order": {"agree": 1, "disagree": 0}, "mean_difference": -71.2, "mean_absolute_difference_as_percent_of_the_mean_size": 10.2, "mean_absolute_difference_in_changes_between_members_as_percent_of_their_mean_size": 26.8}}}, {"quantity": "the film's gap, in eV", "methods_and_checks": ["Single points, in VASP unless another code is named, on r²SCAN+rVV10 structures that the learned potential PET-MAD searched, at 0 K with static nuclei. One-shot HSE06 is HSE06's energy and levels on r²SCAN+rVV10's orbitals, without self-consistency. The crystals' ionisation energies in HSE06, one-shot or self-consistent, against 9 from photoemission on oxides and GaN: 7% off on average (our mark is 10%), and 3 are too large in size; the changes between them are 71% off (mark 50%), and 24 of 27 go the right way. This missed our marks. A search with twice the effort, from another seed, found a lower form, by over 0.02 J/m², in 3 of 34 films with an ending or moved ions that keep their phase. The largest gain was 0.09 J/m², or 8% of their mean surface energy. The records give the forms so found, but a film with no such start may have missed as much. With hydrogen on the faces, the levels depend on which of several nearly tied arrangements is lowest. In 33 of our first 94 watered films with several forms, those within 0.1 eV of each other differed by over 0.5 eV in the vacuum's step, and by up to 1.9 eV, or 30% of an ionisation energy. One-shot gaps are wider than self-consistent ones by 10% in TiO2, 32% in CeO2, and within 5% of them in our other compounds that had both."], "members": [{"member": "HfO2", "note": "It has left its phase, as it was cut, and its middle fits the tetragonal (P4₂/nmc) crystal.", "r²SCAN+rVV10": 4.04, "one-shot HSE06": 5.07}, {"member": "ZrO2", "note": "It has left its phase, as it was cut, and its middle fits the tetragonal (P4₂/nmc) crystal.", "r²SCAN+rVV10": 3.48, "one-shot HSE06": 4.54}], "agreement": {"margin": 0.05, "one-shot HSE06 against r²SCAN+rVV10": {"on_each_member's_sign": {"agree": 2, "disagree": 0}, "on_each_pair's_order": {"agree": 1, "disagree": 0}, "mean_difference": 1.05, "mean_absolute_difference_as_percent_of_the_mean_size": 27.8, "mean_absolute_difference_in_changes_between_members_as_percent_of_their_mean_size": 5.4}}}, {"quantity": "the energy of the change from the bare film, against free NH3 and H2O at 0 K, in eV for each (O replaced by NH)", "methods_and_checks": ["Single points, in VASP unless another code is named, on r²SCAN+rVV10 structures that the learned potential PET-MAD searched, at 0 K with static nuclei. One-shot HSE06 is HSE06's energy and levels on r²SCAN+rVV10's orbitals, without self-consistency. It hasn't been checked against measurements. A search with twice the effort, from another seed, found a lower form, by over 0.02 J/m², in 3 of 34 films with an ending or moved ions that keep their phase. The largest gain was 0.09 J/m², or 8% of their mean surface energy. The records give the forms so found, but a film with no such start may have missed as much."], "members": [{"member": "HfO2", "note": "It has left its phase, as it was cut, and its middle fits the tetragonal (P4₂/nmc) crystal.", "r²SCAN+rVV10": 0.809, "r²SCAN": 0.818, "PBEsol": 0.763, "LDA": 0.794, "one-shot HSE06": 0.73}, {"member": "ZrO2", "note": "It has left its phase, as it was cut, and its middle fits the tetragonal (P4₂/nmc) crystal.", "r²SCAN+rVV10": 0.845, "r²SCAN": 0.851, "PBEsol": 0.814, "LDA": 0.874, "one-shot HSE06": 0.784}], "agreement": {"margin": 0.03, "all methods": {"on_each_member's_sign": {"agree": 2, "disagree": 0}, "on_each_pair's_order": {"agree": 1, "disagree": 0}}, "r²SCAN against r²SCAN+rVV10": {"on_each_member's_sign": {"agree": 2, "disagree": 0}, "on_each_pair's_order": {"agree": 1, "disagree": 0}, "mean_difference": 0.0075, "mean_absolute_difference_as_percent_of_the_mean_size": 0.9, "mean_absolute_difference_in_changes_between_members_as_percent_of_their_mean_size": 8.3}, "PBEsol against r²SCAN+rVV10": {"on_each_member's_sign": {"agree": 2, "disagree": 0}, "on_each_pair's_order": {"agree": 1, "disagree": 0}, "mean_difference": -0.0385, "mean_absolute_difference_as_percent_of_the_mean_size": 4.7, "mean_absolute_difference_in_changes_between_members_as_percent_of_their_mean_size": 41.7}, "LDA against r²SCAN+rVV10": {"on_each_member's_sign": {"agree": 2, "disagree": 0}, "on_each_pair's_order": {"agree": 1, "disagree": 0}, "mean_difference": 0.007, "mean_absolute_difference_as_percent_of_the_mean_size": 2.7, "mean_absolute_difference_in_changes_between_members_as_percent_of_their_mean_size": 122.2}, "one-shot HSE06 against r²SCAN+rVV10": {"on_each_member's_sign": {"agree": 2, "disagree": 0}, "on_each_pair's_order": {"agree": 1, "disagree": 0}, "mean_difference": -0.07, "mean_absolute_difference_as_percent_of_the_mean_size": 8.5, "mean_absolute_difference_in_changes_between_members_as_percent_of_their_mean_size": 50.0}}}]}